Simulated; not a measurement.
{"formula": "Mn2PtGa", "space_group": "P4/mmm", "property": "plasma frequency and Fermi velocity", "method": {"name": "r²SCAN", "program": "The DFT code and BoltzTraP2 26.3.1", "known_error": "In our tests on 28 metals, its plasma frequencies missed the measured ones by 13% in the median and were mostly too high, most of all in the magnets Fe and FeSn, at 1.7 and 2.6 times the measured."}, "notes": ["BoltzTraP2 interpolated the bands from 1485 irreducible k-points. The sums over the Fermi surface are at 300 K, without spin–orbit coupling. The plasma frequency is Drude's, unscreened. All electrons are taken to have one mean free path λ, which isn't calculated. Correlations that make electrons heavier are left out.", "These are the figures of the magnetic order that is given, and can change much with that order.", "The remaining notes are on the crystal's structure and ground state.", "r²SCAN can give a metal moments that are too large, or that the real one lacks, and can choose the wrong order.", "r²SCAN's large moments on Mn made several metals' volumes over 5% too large in our tests."], "caution": "The crystal's structure or ground state is in some doubt; see the notes after the results.", "values": {"plasma_frequency_eV": 2.99, "rms_fermi_velocity_1e5_m_per_s": 3.55, "resistivity_times_mean_free_path_1e-16_ohm_m2": 21.2, "lowest_plasma_frequency_eV": 2.85, "highest_plasma_frequency_eV": 3.27, "resistivity_times_mean_free_path_along_best_axis_1e-16_ohm_m2": 16.7, "resistivity_times_mean_free_path_along_worst_axis_1e-16_ohm_m2": 24.5}, "structure": {"cell": {"a": 3.886, "c": 3.854}, "sites": [["Mn", "2e", 0, 0.5, 0.5], ["Pt", "1a", 0, 0, 0], ["Ga", "1c", 0.5, 0.5, 0]], "relaxed_in": "r²SCAN", "starting_structure": "a calculated one from the Alexandria database"}, "ground_state": {"method": "r²SCAN", "program": "dft", "energy_above_hull_meV_per_atom": 0, "magnetic_order": "antiferromagnetic"}, "notes_on_the_results": {"notes": ["The plasma frequency is 2.85 eV in the ab plane and 3.27 along c, with a root mean square of 2.99. On their own k-mesh, these sums have 0.40 states per eV and atom at the Fermi level.", "The resistivity times λ is 24.5 × 10⁻¹⁶ Ω m² in the ab plane and 16.7 along c, with a harmonic mean of 21.2.", "The remaining notes are on the crystal's structure and ground state.", "In its magnetic order, a distortion shifts atoms by up to 0.02 Å, which is averaged out in the structure that is given."]}, "run_times": {"this_property": ["r²SCAN single point with band energies, 13 runs (16 atoms, 864 k-points, spin-polarised): from 44 s (bands at 42 k-points) to 1.8 min (bands at 320 k-points) on 16 vCPUs (AMD EPYC), summing to 15 min.", "BoltzTraP2, band interpolation and Boltzmann transport, 5 runs (16 atoms, 20 bands): from 4 s (42 irreducible k-points) to 21 s (1,485 irreducible k-points) on 4 vCPUs (Intel Xeon), summing to 41 s.", "Together these used 4.2 vCPU-hours."]}}